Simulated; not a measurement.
{"material": "NiAl(110) on Zr-ended CaZrO₃(010) (orthorhombic perovskite structure)", "family": "metal films on oxides and halides", "design": {"metal": "NiAl(110)", "substrate": "CaZrO3(010):Zr"}, "interface": "NiAl(110) on Zr-ended CaZrO₃(010) (orthorhombic perovskite structure)", "metal_structure": "caesium chloride", "model": "A clean film on a clean face, at 0 K. It is strained to a common cell with at least six of its atoms to a layer, and never to a smaller one or a multiple of that, even where the two lattices match, so it usually meets the face at many different sites. The work of adhesion is the work to part them, or twice the metal's surface energy if that is less. The contact angle follows from it by the Young–Dupré equation.", "method": "r²SCAN+rVV10 with PAW at 450 eV, in the DFT code. The learned potential PET-MAD searched for the face's reconstruction and the film's placing, and DFT relaxed the lowest that it found, with the ceramic's lower half held and the film's outer layers rigid. There is no dipole correction. Each material's crystal and surface energy, and an insulator's band edges, were calculated once beforehand, and aren't among this design's timed runs.", "check_against_measurements": {"summary": "The work of adhesion was compared with published wetting, mostly read at second hand (Harding 1970, Ogino 1973, Li 1992, Gladkikh 2015, and others). Nearly all is of liquid drops, whose works were divided by 0.78, the median ratio of the liquids' measured tensions to the calculated surface energies. On 46 pairs, changes were 0.73 J/m² off, against 0.84 for predicting none, but changes of substrate alone were no better than predicting none, and Fe, Co and Ni on silica came out about 1 J/m² too low. So the least change is supported only for a change of metal. A single contact angle, fitted to all pairs, does better, at 0.60. Pairs that reacted in the laboratory were left out, though some are allowed here, such as Ti on MgO. The angle was not scored, and the height and the barrier are unchecked. Three pairs that were found later, on Y₂O₃ and BaTiO₃, were missed by 0.4 to 0.6 J/m², and leave those figures nearly as they are. Only 16 of the listed crystals were compared, so the rest are unchecked, as are films of Sb, Bi and compounds.", "properties": {"work of adhesion": {"bar": "missed, with an error in a change of 0.73 J/m² where at most 0.45 was allowed, and 73% of signs right where 80% were needed", "least_change_taken_as_resolved": "0.8 J/m²"}}, "failed": {"a work of adhesion's change between two substrates": "an error in a change of 0.68 J/m², against a bar of 0.45 and 0.60 for predicting no change"}}, "known_limit": "The work to part is the strained film's, while the metal's surface energy is the unstrained one. The contact angle, the cap on the work of adhesion and any interface energy therefore mix the two, and may be biased where the strain changes the film's area by over 5%, as it does in this cell. The size of that bias wasn't calculated.", "warnings": ["This face's ending names its highest atoms, or an ionic crystal's highest cation, which needn't make up its whole outer plane.", "The film is perfectly ordered, and none of its elements is let gather at a face. Its contact angle is only formal."], "work_of_adhesion_J_per_m2": 1.28, "work_to_part_J_per_m2": 1.28, "work_to_part_before_sides_relax_J_per_m2": 2.0, "work_to_part_by_PET_MAD_J_per_m2": 0.85, "given_back_as_sides_relax_J_per_m2": {"film": 0.24, "ceramic": 0.49}, "contact_angle_degrees": 111, "metal_surface_energy_J_per_m2": 2.0, "ceramic_surface_energy_mean_of_both_faces_J_per_m2": 1.48, "first_layer_above_highest_ceramic_atom_angstrom": 2.17, "first_layer_to_nearest_ceramic_atom": {"Al–Ca": {"least_angstrom": 4.44, "mean_angstrom": 4.86, "film_atoms": 6, "film_atoms_near_the_least": 2, "near_means_within_angstrom": 0.35}, "Al–O": {"least_angstrom": 1.85, "mean_angstrom": 2.62, "film_atoms": 6, "film_atoms_near_the_least": 3, "near_means_within_angstrom": 0.35}, "Al–Zr": {"least_angstrom": 2.98, "mean_angstrom": 3.18, "film_atoms": 6, "film_atoms_near_the_least": 4, "near_means_within_angstrom": 0.35}, "Ni–Ca": {"least_angstrom": 4.95, "mean_angstrom": 5.26, "film_atoms": 6, "film_atoms_near_the_least": 3, "near_means_within_angstrom": 0.35}, "Ni–O": {"least_angstrom": 3.05, "mean_angstrom": 3.2, "film_atoms": 6, "film_atoms_near_the_least": 5, "near_means_within_angstrom": 0.35}, "Ni–Zr": {"least_angstrom": 2.97, "mean_angstrom": 3.41, "film_atoms": 6, "film_atoms_near_the_least": 3, "near_means_within_angstrom": 0.35}}, "in_the_top_angstrom_of_a_cell_of_the_bare_face": "4 O and 2 Zr", "area_angstrom2": 64.1, "film_principal_strains": [-0.0262, -0.0504], "angle_as_laid_between_film_shortest_in_plane_bond_and_face_shortest_repeat_degrees": 54.1, "k_mesh": [5, 2, 1], "electron_barrier_with_HSE06_edges_eV": 2.09, "ceramic_HSE06_gap_on_its_mesh_eV": 5.66, "barrier_range_over_the_middle_atoms_eV": 0.27, "barrier_definition": "The bulk's HSE06 conduction edge, lined up on the electrostatic potential at the slab's middle atoms, less the slab's r²SCAN+rVV10 Fermi level. The range is the span of those atoms' line-ups. That span is between single sites of a thin, relaxed slab, and isn't the mean's error. In 173 test designs the innermost atoms alone moved the mean by at most about 0.25 eV.", "bulk_HSE06_and_r2SCAN_edges_seconds_on_16_CPUs": 69, "crystals": ["CaZrO₃ is indexed in Pnma, with a = 5.755 Å, b = 7.991 Å, c = 5.565 Å, as DFT relaxed it. It started from the Crystallography Open Database's entry 1532747, which PET-MAD relaxed first.", "NiAl is indexed in Pm-3m, with a = 2.857 Å, as DFT relaxed it. It started from the Crystallography Open Database's entry 9008802, which PET-MAD relaxed first."], "structure_relaxed_by_PET_MAD": {"cell_angstrom": [[5.565, 0.0, 0.0], [0.0, 11.511, 0.0], [0.0, 0.0, 33.998]], "elements": ["Ca", "Ca", "Ca", "Ca", "O", "O", "O", "O", "O", "O", "O", "O", "Zr", "Zr", "Zr", "Zr", "O", "O", "O", "O", "Ca", "Ca", "Ca", "Ca", "O", "O", "O", "O", "O", "O", "O", "O", "Zr", "Zr", "Zr", "Zr", "O", "O", "O", "O", "Ca", "Ca", "Ca", "Ca", "O", "O", "O", "O", "O", "O", "O", "O", "Zr", "Zr", "Zr", "Zr", "O", "O", "O", "O", "Ca", "Ca", "Ca", "Ca", "O", "O", "O", "O", "O", "O", "O", "O", "Zr", "Zr", "Zr", "Zr", "O", "O", "O", "O", "Al", "Al", "Al", "Al", "Al", "Al", "Ni", "Ni", "Ni", "Ni", "Ni", "Ni", "Al", "Al", "Al", "Al", "Al", "Al", "Ni", "Ni", "Ni", "Ni", "Ni", "Ni", "Al", "Al", "Al", "Al", "Al", "Al", "Ni", "Ni", "Ni", "Ni", "Ni", "Ni", "Al", "Al", "Al", "Al", "Al", "Al", "Ni", "Ni", "Ni", "Ni", "Ni", "Ni"], "positions_angstrom": [[2.917, 0.357, 5.663], [2.917, 6.112, 5.663], [5.43, 3.235, 5.663], [5.43, 8.99, 5.663], [3.323, 2.582, 5.5], [3.323, 8.337, 5.5], [5.023, 5.46, 5.5], [5.023, 11.215, 5.5], [1.742, 4.65, 7.01], [1.742, 10.406, 7.01], [1.04, 1.773, 7.01], [1.04, 7.528, 7.01], [2.763, 2.894, 7.43], [2.763, 8.65, 7.43], [0.019, 0.017, 7.43], [0.019, 5.772, 7.43], [3.821, 1.076, 7.862], [3.821, 6.832, 7.862], [4.525, 3.954, 7.862], [4.525, 9.709, 7.862], [2.85, 5.451, 9.476], [2.85, 11.206, 9.476], [5.496, 2.574, 9.476], [5.496, 8.329, 9.476], [2.183, 3.121, 9.471], [2.183, 8.876, 9.471], [0.599, 0.243, 9.471], [0.599, 5.999, 9.471], [4.468, 4.028, 11.0], [4.468, 9.783, 11.0], [3.879, 1.15, 11.0], [3.879, 6.906, 11.0], [0.003, 11.509, 11.458], [0.003, 5.753, 11.458], [2.779, 2.876, 11.458], [2.779, 8.631, 11.458], [1.096, 1.729, 11.929], [1.096, 7.484, 11.929], [1.687, 4.607, 11.929], [1.687, 10.362, 11.929], [2.712, 0.276, 13.458], [2.709, 6.062, 13.478], [0.072, 3.149, 13.486], [0.077, 8.948, 13.472], [3.369, 2.595, 13.502], [3.388, 8.416, 13.465], [4.949, 5.473, 13.453], [4.977, 11.302, 13.505], [1.691, 4.584, 15.03], [1.677, 10.37, 15.002], [1.078, 1.732, 15.11], [1.095, 7.487, 15.013], [2.798, 2.863, 15.486], [2.791, 8.66, 15.464], [5.563, -0.008, 15.512], [5.542, 5.763, 15.423], [3.889, 1.147, 16.03], [3.844, 6.882, 15.84], [4.462, 4.01, 15.916], [4.497, 9.773, 15.909], [2.837, 5.448, 17.393], [2.877, 11.27, 17.642], [5.499, 2.558, 17.508], [5.519, 8.425, 17.503], [2.185, 3.112, 17.577], [2.228, 8.96, 17.457], [0.592, 0.164, 17.618], [0.586, 5.911, 17.396], [4.416, 4.158, 18.867], [4.312, 9.926, 19.04], [4.071, 1.352, 19.096], [3.925, 6.981, 18.751], [-0.028, 11.427, 19.608], [-0.026, 5.807, 19.319], [2.872, 2.975, 19.515], [2.735, 8.449, 19.423], [1.296, 1.681, 19.984], [0.96, 7.583, 19.425], [1.764, 4.89, 19.859], [1.606, 10.164, 20.054], [7.328, 16.97, 21.63], [7.037, 13.226, 21.829], [7.083, 21.1, 21.841], [9.929, 17.1, 22.345], [9.896, 13.28, 22.312], [9.903, 20.925, 22.287], [8.46, 19.055, 22.335], [8.503, 15.104, 22.476], [8.523, 11.384, 22.565], [5.835, 18.962, 22.332], [5.766, 15.21, 22.51], [5.667, 11.372, 22.527], [7.125, 19.013, 24.371], [7.126, 15.188, 24.434], [7.117, 11.343, 24.441], [9.915, 19.019, 24.358], [9.909, 15.186, 24.446], [9.896, 11.34, 24.488], [8.51, 17.105, 24.394], [8.509, 13.27, 24.464], [8.508, 20.926, 24.421], [5.736, 17.105, 24.463], [5.739, 13.264, 24.425], [5.743, 20.932, 24.389], [7.123, 17.1, 26.478], [7.123, 13.263, 26.478], [7.123, 20.936, 26.478], [9.906, 17.1, 26.478], [9.906, 13.263, 26.478], [9.906, 20.936, 26.478], [8.514, 19.018, 26.478], [8.514, 15.181, 26.478], [8.514, 11.344, 26.478], [5.732, 19.018, 26.478], [5.732, 15.181, 26.478], [5.732, 11.344, 26.478], [7.123, 19.018, 28.498], [7.123, 15.181, 28.498], [7.123, 11.344, 28.498], [9.906, 19.018, 28.498], [9.906, 15.181, 28.498], [9.906, 11.344, 28.498], [8.514, 17.1, 28.498], [8.514, 13.263, 28.498], [8.514, 20.936, 28.498], [5.732, 17.1, 28.498], [5.732, 13.263, 28.498], [5.732, 20.936, 28.498]]}, "structure_relaxed_by_DFT": {"cell_angstrom": [[5.565, 0.0, 0.0], [0.0, 11.511, 0.0], [0.0, 0.0, 33.998]], "elements": ["Ca", "Ca", "Ca", "Ca", "O", "O", "O", "O", "O", "O", "O", "O", "Zr", "Zr", "Zr", "Zr", "O", "O", "O", "O", "Ca", "Ca", "Ca", "Ca", "O", "O", "O", "O", "O", "O", "O", "O", "Zr", "Zr", "Zr", "Zr", "O", "O", "O", "O", "Ca", "Ca", "Ca", "Ca", "O", "O", "O", "O", "O", "O", "O", "O", "Zr", "Zr", "Zr", "Zr", "O", "O", "O", "O", "Ca", "Ca", "Ca", "Ca", "O", "O", "O", "O", "O", "O", "O", "O", "Zr", "Zr", "Zr", "Zr", "O", "O", "O", "O", "Al", "Al", "Al", "Al", "Al", "Al", "Ni", "Ni", "Ni", "Ni", "Ni", "Ni", "Al", "Al", "Al", "Al", "Al", "Al", "Ni", "Ni", "Ni", "Ni", "Ni", "Ni", "Al", "Al", "Al", "Al", "Al", "Al", "Ni", "Ni", "Ni", "Ni", "Ni", "Ni", "Al", "Al", "Al", "Al", "Al", "Al", "Ni", "Ni", "Ni", "Ni", "Ni", "Ni"], "positions_angstrom": [[2.917, 0.357, 5.663], [2.917, 6.112, 5.663], [5.43, 3.235, 5.663], [5.43, 8.99, 5.663], [3.323, 2.582, 5.5], [3.323, 8.337, 5.5], [5.023, 5.46, 5.5], [5.023, 11.215, 5.5], [1.742, 4.65, 7.01], [1.742, 10.406, 7.01], [1.04, 1.773, 7.01], [1.04, 7.528, 7.01], [2.763, 2.894, 7.43], [2.763, 8.65, 7.43], [0.019, 0.017, 7.43], [0.019, 5.772, 7.43], [3.821, 1.076, 7.862], [3.821, 6.832, 7.862], [4.525, 3.954, 7.862], [4.525, 9.709, 7.862], [2.85, 5.451, 9.476], [2.85, 11.206, 9.476], [5.496, 2.574, 9.476], [5.496, 8.329, 9.476], [2.183, 3.121, 9.471], [2.183, 8.876, 9.471], [0.599, 0.243, 9.471], [0.599, 5.999, 9.471], [4.468, 4.028, 11.0], [4.468, 9.783, 11.0], [3.879, 1.15, 11.0], [3.879, 6.906, 11.0], [0.003, 11.509, 11.458], [0.003, 5.753, 11.458], [2.779, 2.876, 11.458], [2.779, 8.631, 11.458], [1.096, 1.729, 11.929], [1.096, 7.484, 11.929], [1.687, 4.607, 11.929], [1.687, 10.362, 11.929], [2.706, 0.291, 13.446], [2.704, 6.074, 13.474], [0.074, 3.162, 13.48], [0.084, 8.961, 13.467], [3.371, 2.61, 13.49], [3.392, 8.427, 13.454], [4.944, 5.488, 13.442], [4.973, 11.315, 13.491], [1.685, 4.595, 15.01], [1.672, 10.379, 14.969], [1.086, 1.74, 15.076], [1.099, 7.5, 15.002], [2.792, 2.876, 15.47], [2.79, 8.679, 15.445], [5.572, 0.006, 15.494], [5.544, 5.776, 15.409], [3.903, 1.171, 16.018], [3.85, 6.905, 15.836], [4.452, 4.028, 15.896], [4.493, 9.794, 15.894], [2.846, 5.457, 17.376], [2.903, 11.31, 17.617], [5.48, 2.586, 17.484], [5.51, 8.426, 17.472], [2.172, 3.109, 17.556], [2.215, 9.002, 17.429], [0.611, 0.183, 17.588], [0.589, 5.898, 17.375], [4.394, 4.177, 18.839], [4.315, 9.945, 19.011], [4.093, 1.374, 19.104], [3.92, 6.996, 18.737], [0.001, 11.445, 19.562], [-0.027, 5.828, 19.293], [2.854, 2.995, 19.49], [2.731, 8.49, 19.36], [1.335, 1.641, 20.002], [0.972, 7.586, 19.375], [1.734, 4.866, 19.887], [1.584, 10.146, 20.082], [7.299, 16.936, 21.669], [7.054, 13.193, 21.845], [7.081, 21.076, 21.859], [9.932, 17.072, 22.314], [9.902, 13.258, 22.273], [9.912, 20.887, 22.261], [8.457, 19.027, 22.347], [8.514, 15.082, 22.482], [8.549, 11.351, 22.564], [5.852, 18.934, 22.342], [5.769, 15.173, 22.519], [5.648, 11.348, 22.526], [7.132, 19.0, 24.352], [7.135, 15.165, 24.408], [7.116, 11.325, 24.4], [9.918, 18.997, 24.332], [9.911, 15.172, 24.427], [9.906, 11.318, 24.479], [8.507, 17.089, 24.352], [8.516, 13.243, 24.431], [8.512, 20.91, 24.38], [5.746, 17.086, 24.423], [5.74, 13.247, 24.408], [5.748, 20.908, 24.358], [7.128, 17.088, 26.448], [7.128, 13.251, 26.448], [7.128, 20.925, 26.448], [9.91, 17.088, 26.448], [9.91, 13.251, 26.448], [9.91, 20.925, 26.448], [8.519, 19.006, 26.448], [8.519, 15.169, 26.448], [8.519, 11.333, 26.448], [5.736, 19.006, 26.448], [5.736, 15.169, 26.448], [5.736, 11.333, 26.448], [7.128, 19.006, 28.468], [7.128, 15.169, 28.468], [7.128, 11.333, 28.468], [9.91, 19.006, 28.468], [9.91, 15.169, 28.468], [9.91, 11.333, 28.468], [8.519, 17.088, 28.468], [8.519, 13.251, 28.468], [8.519, 20.925, 28.468], [5.736, 17.088, 28.468], [5.736, 13.251, 28.468], [5.736, 20.925, 28.468]]}, "notes_on_the_results": {"warnings": ["The ceramic's top, from which the height is taken, is at its highest O, and 0.25 Å above the bare face's. Of the atoms in its outer 1 Å, 2 of 8 O have risen by 0.18 to 0.25 Å, 2 of 4 Zr have risen by 0.12 to 0.19 Å and 3 of 8 O have sunk by 0.18 to 0.42 Å. The rest have kept their heights within 0.1 Å."]}, "run_times": ["search of a film's placings with PET-MAD (128 atoms): 133 s on 16 vCPUs (AMD EPYC).", "r²SCAN+rVV10 relaxation of a slab, 5 runs (48 to 128 atoms): 39 to 451 s each on 16 vCPUs (AMD EPYC).", "r²SCAN+rVV10 levels of a slab (128 atoms): 73 s on 16 vCPUs (AMD EPYC)."]}